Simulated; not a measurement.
{"material": "amorphous Mg₀.₇Hf₀.₃O₁.₃ on 4H-SiC", "family": "amorphous insulators on GaN and silicon carbide", "design": {"channel": "4H-SiC", "host": "Mg", "guest": "Hf", "share": 0.3, "nitrogen": 0}, "what": "band alignment of amorphous Mg₀.₇Hf₀.₃O₁.₃ on 4H-SiC(0001)", "method": "The line-up is the mean of 10 stacks in r²SCAN, and the insulator's edges are the median of 6 vibrating cells in dielectric-dependent PBE0. All were quenched with the learned potential PET-MAD. The channel's edges are HSE06's, with spin–orbit coupling. The code is our DFT code, but for the channel's lattice and spin–orbit shift and the permittivity, which are VASP's. The interfaces are abrupt, with no interlayer. A stack has a gap if r²SCAN gives it over 0.3 eV at its one k-point. The others are averaged in, and the barriers are unsound if they are the majority. The optical permittivity is from r²SCAN in VASP.", "check_against_measurements": {"summary": "Barriers for holes were compared with 18 photoemission values from three groups, mostly of simple oxides on GaN. A change of insulator within one group's values was 0.63 eV off, against 1.03 eV for predicting no change, but among the metal oxides alone it was hardly better than predicting no change. Barriers for electrons failed the same check (1.6 eV off, no better than no change), and oxynitrides, the interface's own dipole and the other properties are unchecked.", "properties": {"barrier for holes": {"bar": "missed, with an error in a change of 0.63 eV, where 0.5 was allowed and predicting no change gives 1.03", "least_change_taken_as_resolved": "0.65 eV"}}, "failed": {"barrier for electrons": "an error in a change of 1.63 eV, against a bar of 0.50 and 1.60 for predicting no change"}}, "known_limit": "Against 12 measured cases on GaN and SiC, ten of this method's conduction edges were within about 0.8 eV, as often high as low. MgO's was about 3 eV too low, and that of an oxide of Al and Ti 1.5 eV too high. So a change in the barrier for electrons between insulators was no better than predicting none.", "caveats": ["By our own rule, a cell is partly crystallised if its cations' strongest Bragg peak is over half a perfect crystal's. Glassy ones have 0.15 to 0.4 of it, and some lie between.", "The hybrid's gaps of these glasses can miss those of real films by about 2 eV either way. Silica's is 9.9 eV against a measured 8.9 (Afanas'ev and Stesmans, 2000), and MgO's barriers on GaN are 2.3 eV for holes and 0.1 for electrons, against a measured 1.2 and 2.8 (Supardan and colleagues, 2019)."], "why_null": "On GaN, this method put the conduction edge about 3 eV too low for MgO, and 1.5 eV too high for an oxide of Al and Ti, so it gives no barrier for electrons for insulators like those.", "percent_of_stacks_with_a_gap": 100.0, "channel_gap_ev": 3.137, "values": {"electron_barrier_ev": null, "hole_barrier_ev": 2.587, "insulator_gap_ev": 5.996, "density_g_cm3": 5.459, "optical_permittivity": 3.3}, "standard_errors_of_sampling": {"electron_barrier_ev": null, "hole_barrier_ev": 0.093, "insulator_gap_ev": 0.057, "density_g_cm3": 0.02, "optical_permittivity": 0.01}, "partly_crystallised_but_counted_with_the_rest": {"stacks": "1 of 10", "cells_of_the_glass": "0 of 6"}, "definitions": "The barrier for holes is the channel's valence edge less the insulator's, and that for electrons is the insulator's conduction edge less the channel's. By our own rule, the glass's valence edge passes over one filled level for every 20 anions, which in oxides usually puts it 0.2 to 0.7 eV under the highest, and with nitrogen can put it further. Its conduction edge passes over up to as many empty levels that are spread over fewer than ten atoms.", "run_times": ["r²SCAN and HSE06 on the channel's crystal in our DFT code (8 atoms): 8 s on 16 vCPUs (Intel Xeon).", "melt, quench and vibrations of the glass with PET-MAD, 6 runs (115 atoms): 2,476 to 5,601 s each on 4 vCPUs (AMD EPYC).", "r²SCAN relaxation of the glass in our DFT code, 6 runs (115 atoms): 113 to 581 s each on 16 vCPUs (AMD EPYC, Intel Xeon).", "levels of the glass in our DFT code, once with HSE06 and twice with dielectric-dependent PBE0, 6 runs (115 atoms): 352 to 670 s each on 16 vCPUs (AMD EPYC, Intel Xeon).", "melt and quench of the insulator on the channel with PET-MAD, 10 runs (288 atoms): 747 to 1,734 s each on 16 vCPUs (AMD EPYC, Intel Xeon).", "r²SCAN relaxation of the stack in our DFT code, 10 runs (384 atoms): 267 to 905 s each on 16 vCPUs (Intel Xeon)."]}